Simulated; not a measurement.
{"formula": "Mg9In2Al", "space_group": "P4/mmm", "property": "electric field gradients and quadrupole couplings", "method": {"name": "r²SCAN", "program": "dft", "known_error": "In our tests on 74 crystals, 83 quadrupole couplings of various elements lay typically 10% from the measured ones, and within 25% four times in five, though small ones can be far off."}, "notes": ["The gradients are for atoms at rest. Vzz is the tensor's principal value of largest size. A coupling is the size of eQVzz/h, for the isotope's tabulated quadrupole moment Q (Stone, IAEA, INDC(NDS)-0833, 2021). A site's number counts its element's sites in the structure's order.", "Spin–orbit coupling is left out, which can move the gradients at and beside In. In our tests it moved some heavy elements' by next to nothing, and Bi's in Bi₂Se₃ by over half."], "caution": "Some of these results are doubtful; see the notes after them.", "values": {"sites": {"Mg1": {"Vzz_1e21_V_per_m2": -0.13, "asymmetry": 0.0, "isotope": "25Mg", "quadrupole_coupling_size_MHz": 0.624, "highest_NQR_line_MHz": 0.187}, "Mg2": {"Vzz_1e21_V_per_m2": null}, "Mg3": {"Vzz_1e21_V_per_m2": -0.15, "asymmetry": 0.0, "isotope": "25Mg", "quadrupole_coupling_size_MHz": 0.709, "highest_NQR_line_MHz": 0.213}, "Mg4": {"Vzz_1e21_V_per_m2": null}, "In": {"Vzz_1e21_V_per_m2": null}, "Al": {"Vzz_1e21_V_per_m2": -0.13, "asymmetry": 0.0, "Vzz_axis": "along c", "isotope": "27Al", "quadrupole_coupling_size_MHz": 0.471, "highest_NQR_line_MHz": 0.141}}}, "structure": {"cell": {"a": 4.423, "c": 13.31}, "sites": [["Mg", "1a", 0, 0, 0], ["Mg", "2e", 0, 0.5, 0.5], ["Mg", "2g", 0, 0, 0.3308], ["Mg", "4i", 0, 0.5, 0.1605], ["In", "2h", 0.5, 0.5, 0.331], ["Al", "1c", 0.5, 0.5, 0]], "relaxed_in": "r²SCAN", "starting_structure": "a calculated one from the Alexandria database"}, "ground_state": {"method": "r²SCAN", "program": "dft", "energy_above_hull_meV_per_atom": 9, "magnetic_order": "none"}, "notes_on_the_results": {"notes": ["In 10²¹ V/m², Vzz comes out as −0.18 (asymmetry 0.05) at Mg2, −0.08 (asymmetry 0.32) at Mg4 and under 0.005 in size at In. That isn't given as a value, since it changes much with the k-points.", "By Löwdin's projections, Al's p orbital along the axis of Vzz holds 1.16 electrons, and the two across it 1.17 each on average. These counts move charge from anions to cations, so they compare only between sites with like neighbours, and to about 0.03 electron. In our tests an imbalance of under 0.2 electron followed the gradient poorly.", "At Mg1 and Mg3, a coarser mesh of k-points may change the gradient by up to a quarter, or by 0.04 × 10²¹ V/m² where it is small."]}, "run_times": {"this_property": ["r²SCAN single point with electric field gradients (12 atoms, 726 k-points): 9 s on 16 vCPUs (AMD EPYC).", "r²SCAN single point with electric field gradients (12 atoms, 384 k-points): 15 s on 4 vCPUs (AMD EPYC).", "r²SCAN single point (12 atoms, 384 k-points): 23 s on 4 vCPUs (AMD EPYC).", "Together these used 4.9 vCPU-minutes."]}}